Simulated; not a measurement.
{"formula": "Sc2NbRu5B2", "space_group": "P4/mbm", "property": "orbital make-up of the electronic states", "method": {"name": "r²SCAN, with Löwdin's projections of the states", "program": "our DFT code", "known_error": "In our tests on 61 crystals, our DFT code and VASP agreed within 0.05 eV on a centre and 1 point on a share nine times in ten, but another choice of orbitals often changes a share by 10 to 60% of itself, and typically moves a centre by 0.1 eV, or by 0.3 for an early metal's d and 0.7 for a metal's p."}, "notes": ["Our DFT code projects the states on free atoms' orbitals, made orthogonal by Löwdin's method, and our own script averages over energy, so counts and shares are approximate.", "A shell's centre is the mean energy of the middle 80% of its filled states, over all its element's atoms, and its marks are the means around their 10% and 90% points. Its count includes its share of the bonds, so a formally empty shell has one too.", "Energies are from the Fermi level, and states are counted down to −12 eV, or −17 for Sc 3d, Nb 4d and B 2p. A shell may have gaps between its marks, so its centre is a mean and needn't be a level. Weight in a distant band can pull a mark far out, and the centre too.", "Densities of states are of both spins, and are converged to about 5%, except beside narrow peaks and in dips. Those at the Fermi level are averaged over about 0.1 eV, so beside a steep edge they take in its tail.", "The rest of the states lies in shells that aren't named, such as most elements' outer s, or in no orbital, as between the atoms. Most metals' empty p shells aren't projected on, so their neighbours' counts and shares take in part of that weight.", "The d shell of Sc is wide enough to take in part of the neighbours' states, so its weight in the filled states and at the Fermi level can be too high."], "structure": {"cell": {"a": 9.425, "c": 3.054}, "sites": [["Sc", "4g", 0.1738, 0.6738, 0], ["Nb", "2a", 0, 0, 0], ["Ru", "2c", 0, 0.5, 0.5], ["Ru", "8j", 0.0728, 0.2167, 0.5], ["B", "4g", 0.3787, 0.8787, 0]], "relaxed_in": "r²SCAN", "starting_structure": "a calculated one from the Alexandria database"}, "values": {"filled_shells": {"Sc 3d": {"electrons_per_atom": 1.7, "centre_eV": -2.08, "lower_mark_eV": -4.8, "upper_mark_eV": -0.5}, "Nb 4d": {"electrons_per_atom": 4.0, "centre_eV": -2.81, "lower_mark_eV": -4.6, "upper_mark_eV": -0.9}, "Ru 4d": {"electrons_per_atom": 7.3, "centre_eV": -2.47, "lower_mark_eV": -4.9, "upper_mark_eV": -0.6}, "B 2p": {"electrons_per_atom": 2.4, "centre_eV": -3.93, "lower_mark_eV": -5.6, "upper_mark_eV": -1.1}}, "states_at_the_fermi_level_per_eV_per_atom": 0.61, "mean_states_per_eV_per_atom_in_ranges_from_the_fermi_level": {"−1.5 to 0 eV": 1.07, "−0.3 to 0 eV": 0.68, "0 to 0.3 eV": 0.57, "0 to 1.5 eV": 0.3}, "shares_at_the_fermi_level_percent": {"Ru 4d": 60, "Sc 3d": 12, "Nb 4d": 7, "B 2p": 7, "the rest": 14}, "states_at_the_fermi_level_per_eV_per_atom_of_its_element": {"Sc 3d": 0.37, "Nb 4d": 0.43, "Ru 4d": 0.73, "B 2p": 0.21}}, "ground_state": {"method": "r²SCAN", "program": "our DFT code", "energy_above_hull_meV_per_atom": 10, "magnetic_order": "none"}, "notes_on_the_results": {"notes": ["Within 1.5 eV of the Fermi level the density of states, per eV and atom and averaged over about 0.1 eV, is highest (1.34) at −1.20 eV. Within 1.5 eV of the Fermi level it is lowest (0.092) at +1.00 eV."]}, "run_times": {"this_property": ["Our DFT code, r²SCAN single point with density of states (20 atoms, 192 k-points, 1,029-point k-mesh for the density of states): 48 s on 16 vCPUs (Intel Xeon)."]}}